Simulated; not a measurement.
{"step": "CH2C(O)O* → CH2* + CO2*", "face": "Ni(111)", "about": "Part of a network of reactions for the thermal atomic layer deposition of Ni on itself. The slab was cut from the crystal at rev-vdW-DF2's lattice (a = 3.497 Å), and is 6.1 Å thick, with its lowest 50% of atoms held. It's a magnet in rev-vdW-DF2, with up to 0.7 μB on an atom, and the learned potentials that proposed its structures take no spin. In rev-vdW-DF2's tests of this slab with Cl, CO and an adatom, a finer k-mesh than the energies' moved an energy of adsorption by up to 0.01 eV (0.8%), a wider cell (where the site was the same) by 0.007 eV (0.4%), and more held layers by 0.01 eV (0.6%), where the percentages are of those energies' mean size. r²SCAN+rVV10 makes the clean slab a stronger magnet than rev-vdW-DF2 does (0.81 μB an atom against 0.65), and can stand apart on it: counted from CH₄ and H₂, it puts a C atom 0.48 eV higher, against at most 0.13 on the pure metals without spin.", "method": "Plane-wave PAW DFT in our DFT code. rev-vdW-DF2 made the structures and vibrations, from starts that learned potentials proposed, and r²SCAN+rVV10, optB88-vdW and RPBE are single points on those structures. optB88-vdW is close kin to rev-vdW-DF2, so their agreement shows little, and RPBE has no dispersion, so it binds large fragments too weakly. A star marks what is adsorbed. Each fragment is alone in its cell on a clean face, where a film that grows is crowded and rough. Energies are electronic, with no zero-point energy unless they say so. The slab is Ni64, with its lowest 32 atoms held, in a cell of 0.85 nm² by 22.5 Å, with a dipole correction. Its k-mesh is 2×2 shifted for structures and 3×3 shifted for energies, which are extrapolated from a Gaussian smearing of 0.2 eV. Each energy had a search for lower electronic states. rev-vdW-DF2's also tested for a magnet, and the other methods have spin only where it found one. Wavenumbers are with the slab held still, so by the reduced mass the stretch of a bond to one of its atoms is too low, by up to about half where that atom is much the lighter. Reactants and products are each at their lowest found, and apart, from runs that aren't among those timed here. Atoms count as bonded within 1.22 times the sum of their covalent radii plus 0.1 Å, and hollows of different stacking aren't told apart.", "search": "The learned potential PET-MAD began 18 scans and 40 guesses with the bonds half made, and refined the lowest, which it also tried at 24 other places. Another learned potential climbed from 32 copies of the lowest tops. DFT tried 3 of the lowest paths, and a lower one may exist. Moves between sites and conformers are taken to be faster than the step. One calculator jumped between all these structures, which is the likely cause of any warning on its trajectory's energy.", "known_errors": ["Against 15 barriers of small molecules on Ru, Rh, Ir and NiAl, derived from measurements (three are those of functionals that match molecular beams, one of them RPBE), the mean absolute error was 0.41 eV (46% of the mean size) in rev-vdW-DF2, 0.50 (55%) in r²SCAN+rVV10, 0.35 (39%) in optB88-vdW and 0.16 (18%) in RPBE. On average rev-vdW-DF2 put the 7 from the gas 0.56 eV (77%) too low, the 5 splittings on the surface 0.29 eV (31%) too low and the 3 recombinations 0.28 eV (22%) too high. In rev-vdW-DF2, 29 differences between them of over 0.2 eV (0.87 on average) were 58% off, and 86% had the right sign. So rev-vdW-DF2 missed our pass mark (0.2 eV and 25%, with differences under 50% off and 85% right in sign). RPBE met it. Trends between faces are barely tested. No measured case had a halogen, a precursor or a large ligand, or was on Mo or a silicide.", "A random 162 steps were searched again on PET-MAD alone, about three times as hard and from another seed. In rev-vdW-DF2 its top was over 0.1 eV lower (about 14% of a typical barrier) in 24, and that much higher in 11. Only 10 of the lower ones were converged saddles that lead to the products, and those were at most 0.5 eV lower.", "As a test of the program alone, VASP made r²SCAN+rVV10 single points on the same structures for 1099 steps of smaller fragments without spin. Its barriers differed from our DFT code's by a mean 0.004 eV (0.6% of their mean size), and by at most 0.03."], "outcome": "The top is a saddle that was converged on DFT's forces, with a negative curvature along its mode. DFT relaxations from its two sides gave the structures before and after it. Those could stop at 0.05 eV/Å, so either may be a shelf and no true minimum.", "top_above_the_reactants_eV": {"rev-vdW-DF2": 0.66, "r²SCAN+rVV10": 0.81, "optB88-vdW": 0.72, "RPBE": 0.58, "range": "0.23 eV, 33% of their mean size (0.15 eV without RPBE)"}, "reaction_energy_eV": {"rev-vdW-DF2": 0.13, "r²SCAN+rVV10": 0.6, "optB88-vdW": 0.14, "RPBE": -0.51, "range": "1.11 eV, 322% of their mean size (0.47 eV without RPBE)", "signs": "differ, but only by RPBE's"}, "rates": {"about": "By transition-state theory, at kT/h over the highest in free energy of the top and the two sides, with no tunnelling, diffusion or count of equivalent paths. Where two fragments meet, a constant is per site, and is to be multiplied by both coverages. The adsorbate's atoms vibrate harmonically on a rigid slab, with imaginary modes and those under 50 cm⁻¹ raised to that, which understates the entropy of what is loosely bound.", "°C": [200, 300, 400], "forward": {"rev-vdW-DF2_zero_point_change_to_the_top_eV": -0.12, "rev-vdW-DF2_prefactor_over_the_top_at_300_°C_per_s": "1.6e+13", "log10_rate_constant_per_s": {"rev-vdW-DF2": [7.4, 8.5, 9.2], "r²SCAN+rVV10": [5.8, 7.1, 8.1], "optB88-vdW": [6.7, 7.9, 8.8], "RPBE": [8.2, 9.2, 9.8], "range": [2.4, 2.1, 1.7], "range_without_RPBE": [1.6, 1.4, 1.1]}}, "backward": {"rev-vdW-DF2_zero_point_change_to_the_top_eV": -0.01, "rev-vdW-DF2_prefactor_over_the_top_at_300_°C_per_s": "2.4e+10", "log10_rate_constant_per_s": {"rev-vdW-DF2": [4.9, 5.8, 6.5], "r²SCAN+rVV10": [8.3, 8.6, 8.8], "optB88-vdW": [4.3, 5.3, 6.0], "RPBE": [-1.1, 0.9, 2.3], "range": [9.4, 7.7, 6.5], "range_without_RPBE": [4.0, 3.3, 2.8]}}}, "in_rev-vdW-DF2": {"apart": {"CH2C(O)O*": "C to 1 Ni (×2); O to 2 Ni; O to 1 Ni", "CH2*": "C to 3 Ni; H to 1 Ni", "CO2*": "no bond to the slab"}, "along_the_path": {"before": {"eV_against_the_top_on_the_structures_mesh": -0.47, "parting_C1–C4_Å": 1.51, "bonded": "C to 2 Ni; C to 1 Ni; O to 2 Ni"}, "top": {"eV_against_the_top_on_the_structures_mesh": 0.0, "parting_C1–C4_Å": 1.98, "bonded": "C to 3 Ni; C to 1 Ni; O to 2 Ni"}, "after": {"eV_against_the_top_on_the_structures_mesh": -0.22, "parting_C1–C4_Å": 2.6, "bonded": "C to 3 Ni; H to 1 Ni; C to 2 Ni; O to 2 Ni"}}, "at_the_top": {"bonds_to_the_slab_Å": {"C1–Ni(s)": [1.94, 2.01, 2.04], "C4–Ni(s)": [2.0], "O6–Ni(s)": [2.0, 2.1]}, "own_bonds_Å": {"C1–H2": 1.11, "C1–H3": 1.13, "C4–O5": 1.21, "C4–O6": 1.34}, "bader_charge_e": -0.94, "bader_charges_e": {"C1": -0.45, "H2": 0.09, "H3": 0.06, "C4": 1.48, "O5": -1.09, "O6": -1.04}, "work_function_eV": {"clean": 5.33, "with_it": 5.65}, "d_band_centre_of_the_bonded_atoms_when_clean_eV": -1.46, "moment_of_the_cell_μB": {"clean": 41.45, "with_it": 40.92}, "largest_move_of_a_slab_atom_Å": 0.11, "wavenumbers_cm-1": "339i 109 134 168 240 268 357 404 457 511 665 765 873 932 1281 1678 2673 2920", "structure_Å": "C1 0.00 0.00 1.43; H2 0.20 -0.80 2.16; H3 -0.80 0.65 1.90; C4 1.45 1.26 1.93; O5 2.13 0.84 2.83; O6 1.13 2.53 1.66; Ni(s) -0.04 -1.51 0.06; Ni(s) -1.30 0.63 0.03; Ni(s) 1.26 0.57 0.07; Ni(s) -0.04 2.83 0.06; Ni(s) 2.46 2.82 0.06"}}, "run_times": ["a search for a fragment's poses with the learned potential PET-MAD (70 atoms): 306 s on 16 vCPUs (AMD EPYC).", "a search for a step's saddles with the learned potential PET-MAD (70 atoms): 624 s on 16 vCPUs (AMD EPYC).", "rev-vdW-DF2 search for a saddle and its ends in our DFT code, with the learned potential PET-MAD choosing the steps (70 atoms): 1,372 s on 16 vCPUs (Intel Xeon).", "rev-vdW-DF2 relaxation of a slab in our DFT code (64 atoms): 78 s on 16 vCPUs (AMD EPYC).", "rev-vdW-DF2 single point on a slab in our DFT code, with a search for lower electronic states, 3 runs (64 to 70 atoms): 145 to 315 s each on 16 vCPUs (AMD EPYC, Intel Xeon).", "r²SCAN+rVV10 single point on a slab in our DFT code, with a search for lower electronic states, 2 runs (64 to 70 atoms): 422 to 550 s each on 16 vCPUs (AMD EPYC, Intel Xeon).", "optB88-vdW single point on a slab in our DFT code, with a search for lower electronic states, 2 runs (64 to 70 atoms): 158 to 187 s each on 16 vCPUs (AMD EPYC).", "RPBE single point on a slab in our DFT code, with a search for lower electronic states, 2 runs (64 to 70 atoms): 121 to 316 s each on 16 vCPUs (AMD EPYC, Intel Xeon).", "searches for saddles and their ends with a learned potential, and not DFT (70 atoms): 5 s on one shared H100.", "rev-vdW-DF2 force constants of an adsorbate by finite differences in our DFT code (70 atoms): 987 s on 16 vCPUs (Intel Xeon)."]}